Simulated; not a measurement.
{"formula": "Pa2TeO8", "space_group": "C2/m", "property": "refractive index and optical absorption", "method": {"name": "r²SCAN by independent particles, moved to HSE06's gap, without excitons, local fields, phonons or spin–orbit coupling", "program": "dft", "known_error": "In our tests on 54 crystals with direct gaps over 1.2 eV, it missed the refractive index measured below the gap by 3% on average, while Abbe numbers were about a quarter too high, and absorption near the edge was often only half the measured."}, "notes": ["If p, d or f levels of Pa and Te form a band edge, spin–orbit coupling mixes them, which can brighten a weak or forbidden transition, though not one that parity forbids. r²SCAN misplaces the f levels of Pa, so the transitions from or to them are unreliable.", "The onsets share the error of HSE06's gap. In our three tests on gaps that end in an empty f level, HSE06 without spin–orbit coupling lay 0 to 1.1 eV above the measured optical gap.", "The remaining notes are on the crystal's structure and ground state.", "Few compounds of Pa have been made, so a missing competing phase is likelier than usual.", "Where empty 5f levels set the gap, that in r²SCAN can be far narrower than a hybrid functional's, and we haven't tested it against measurement."], "structure": {"cell": {"a": 9.177, "b": 7.05, "c": 4.637, "beta": 108.8}, "sites": [["Pa", "4i", 0.3361, 0, 0.6558], ["Te", "2a", 0, 0, 0], ["O", "4i", 0.1319, 0, 0.7634], ["O", "4i", 0.4229, 0, 0.2038], ["O", "8j", 0.1358, 0.1868, 0.2571]], "relaxed_in": "r²SCAN", "starting_structure": "a calculated one from the Alexandria database"}, "values": {"refractive_index_at_long_wavelengths": 2.16, "electronic_permittivity": 4.65, "refractive_index_at_589_nm": 2.22, "refractive_index_at_589_nm_by_polarisation": {"along b": 2.16, "nearly perpendicular to the ab plane": 2.16, "at 4° from a": 2.33}, "birefringence_at_long_wavelengths": 0.164, "birefringence_at_589_nm": 0.178, "abbe_number": 25, "onset_of_direct_absorption_at_1_per_μm_eV": 4.32, "onset_above_band_gap_eV": 0.62, "onset_of_direct_absorption_at_10_per_μm_eV": 4.67, "direct_absorption_at_589_nm_per_μm": 0, "efficiency_of_an_ideal_solar_cell_0.5_μm_thick_by_direct_absorption_percent": 0.0}, "ground_state": {"method": "r²SCAN", "program": "dft", "energy_above_hull_meV_per_atom": 0, "magnetic_order": "none"}, "notes_on_the_results": {"notes": ["Every transition is moved up by 1.23 eV, which makes the least direct gap 4.09 eV, as in HSE06. The band gap in HSE06 is 3.70 eV, and without phonons nothing is absorbed between the two.", "The transition across r²SCAN's least direct gap, at Γ, is weak: its Kane energy 2|p|²/m is 0.06 eV, as a mean over polarisations. The first transition at that point whose mean Kane energy is 1 eV or more lies 0.78 eV higher.", "The polarisations' onsets lie close together: their spread, from where one reaches 1 per μm to where all do, is 0.08 eV.", "Up to 11 eV, the mean ε₂, smoothed by 0.1 eV, has a peak of 5.7 at 5.7 eV."]}, "run_times": {"this_property": ["HSE06 single point with band energies (11 atoms, 75 k-points, bands at 6 k-points): 93 s on 16 vCPUs (Intel Xeon).", "r²SCAN single point with independent-particle optics (11 atoms, 120 k-points, 60-point k-mesh for the optics, 101 bands, k·p interpolation between the k-points): 67 s on 4 vCPUs (Intel Xeon).", "r²SCAN single point with independent-particle optics (11 atoms, 120 k-points, 1 k-point for the optics, 42 empty bands): 22 s on 4 vCPUs (Intel Xeon).", "Together these used 31 vCPU-minutes."]}}